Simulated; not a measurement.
{"conductor": "Ta (bcc)", "boundary": "Σ21 (541)[-111] symmetric tilt boundary", "disorientation_deg": 21.8, "series": ["The resistance of grain boundaries in Ta (bcc): symmetric tilt about [-111]", "The resistance of the Σ21 (541)[-111] symmetric tilt boundary in cubic conductors"], "method": "Landauer transmission at zero bias between two semi-infinite perfect crystals, from plane-wave PAW DFT in our DFT code, in r²SCAN, PBEsol, LAK (the meta-GGA of Lebeda, Aschebrock and Kümmel) and PBEsol+SOC (with spin–orbit coupling), all on one structure. The junction's potential comes from a slab of 108 atoms, with about 15 Å or more of each crystal, k-points that span 38 Å or more, a Gaussian smearing of 0.1 eV and no search for lower electronic states. Each crystal's potential comes from a bulk run of its own. The plane waves fade out smoothly around 330 eV in r²SCAN, 300 eV in PBEsol, 570 eV in LAK and 300 eV in PBEsol+SOC. The conductance per area, G, is averaged over the electrons' energies at 300 K, with the atoms at rest, and is summed over 528 inequivalent k-points in r²SCAN, which the program refined. With G₁ and G₂ the perfect crystals' ballistic conductances, the specific resistance is 1/G − (1/G₁ + 1/G₂)/2, a formula that takes the arriving electrons' directions to be randomised. 1 fΩ m² is 10⁻¹⁵ Ω m². In r²SCAN, PBEsol, LAK and PBEsol+SOC we left out the program's second self-consistent run, at 300 K and on refined k-points.", "structure_found_by": "The clean boundary is flat, ordered and at 0 K. 1,862 trials on interatomic potentials, ranked by the learned potential PET-MAD, proposed its forms. r²SCAN relaxed the best in a periodic bicrystal, whose boundaries are about 13 Å apart, and this is the lowest that ended soundly, or the simplest that ties with it. It was then set between two perfect crystals at r²SCAN's lattice, which were held at the offset of that bicrystal's grains, and r²SCAN relaxed the 26 Å between them again, in a slab with about 7 Å or more of each.", "tests": "On 15 ordered grain boundaries in 11 conductors, 25 Å of each crystal in the slab changed the resistance by at most 0.5%. Relaxing a region about 10 Å thicker around each of those boundaries changed its resistance by at most 2%. As a second code, SIESTA with TBtrans repeated 200 of our smaller ordered boundaries in PBEsol, on the same structures and by the same formula. Of those, 95 had a guest, and 183 were drawn at random. It gave no result on 2 more. Our DFT code's whole resistance differed from SIESTA's by a median 1.3%, and by at most 20%.", "lab_check": "This method missed its lab check. As a share of what measured polycrystals show for each boundary crossed, which is itself uncertain by up to twofold, the median resistance of clean coincidence boundaries was about 90% in Al, 20% in Cu and 20% in Ni. Against less certain measurements it was about 50% in Au and 80% in Mo. Aluminium's coherent twin resisted 9 times as much as in its one measurement, in each of two programs. Earlier studies by this method missed too, as real boundaries in bulk metals resisted more than the calculated ones.", "results": {"r²SCAN": {"specific_resistance_fOhm_m2": 0.575, "conductance_per_fOhm_m2": 0.8637, "perfect_crystal's_ballistic_conductance_per_fOhm_m2": 1.72, "percent_of_channels_reflected": 49.7, "program's_estimate_of_the_k_sum's_error_in_the_conductance_percent": 0.7}, "PBEsol": {"specific_resistance_fOhm_m2": 0.544, "conductance_per_fOhm_m2": 0.8999, "perfect_crystal's_ballistic_conductance_per_fOhm_m2": 1.76, "percent_of_channels_reflected": 49.0, "program's_estimate_of_the_k_sum's_error_in_the_conductance_percent": 0.8}, "LAK": {"specific_resistance_fOhm_m2": 0.623, "conductance_per_fOhm_m2": 0.8092, "perfect_crystal's_ballistic_conductance_per_fOhm_m2": 1.63, "percent_of_channels_reflected": 50.5, "program's_estimate_of_the_k_sum's_error_in_the_conductance_percent": 0.8}, "PBEsol+SOC": {"specific_resistance_fOhm_m2": 0.557, "conductance_per_fOhm_m2": 0.8874, "perfect_crystal's_ballistic_conductance_per_fOhm_m2": 1.75, "percent_of_channels_reflected": 49.4, "program's_estimate_of_the_k_sum's_error_in_the_conductance_percent": 0.8}}, "range_across_methods_as_percent_of_their_mean": 13.8, "resistivity_that_one_such_boundary_across_a_line_every_10_nm_would_add_uOhm_cm": {"r²SCAN": 5.75, "PBEsol": 5.44, "LAK": 6.23, "PBEsol+SOC": 5.57}, "copper_calculated_likewise": {"boundary": "Σ5 (210)[001] symmetric tilt boundary", "specific_resistance_fOhm_m2": {"r²SCAN": 0.142, "PBEsol": 0.14, "LAK": 0.146}, "this_boundary's_over_that": {"r²SCAN": 4.0, "PBEsol": 3.9, "LAK": 4.3}}, "the_boundary": {"about": "In r²SCAN, for the clean boundary in the periodic bicrystal. A bond joins atoms within 3.99 Å. An atom is disturbed if its neighbours lie, as a root mean square, over a tenth of the shortest bond from their places in either grain. The grains are distorted even in their middles, so the bicrystal's two boundaries interact. ", "lattice_constants_A": [3.305, 3.305, 3.305], "energy_J_m2": 1.184, "excess_volume_A3_per_A2": 0.08, "repeat's_area_A2": 35.4, "the_boundary's_plane_is": "a glide plane", "disturbed_atoms_per_nm2": 28.3, "net_bonds_missing_per_nm2": 0.0, "shortest_distances_A": {"bicrystal": {"Ta–Ta": 2.61}, "bulk": {"Ta–Ta": 2.86}}}, "its_electrons": {"method": "r²SCAN", "percent_reflected_at_0.15_eV_below_the_Fermi_level_at_it_and_0.15_eV_above": [51, 50, 49], "least_and_most_Bader_charge_e": {"between_the_crystals": {"Ta": [-0.15, 0.12]}, "in_the_lower_crystal": {"Ta": -0.01}}}, "structure": {"repeat_in_the_plane_A": [[2.8621, 0.0, 0.0], [0.0, 12.3655, 0.0]], "lower_crystal": {"fills_the_heights_below_A": 0.042, "vectors_A": [[2.8621, 0.0, 0.0], [0.0, 12.3655, 0.0], [-0.954, 2.6498, 0.5099]], "atoms_A": [["Ta", 2.147, 3.091, 6.416]]}, "atoms_between_A": [["Ta", 2.146, 8.393, 0.288], ["Ta", 1.201, 11.042, 0.819], ["Ta", 0.234, 1.318, 1.33], ["Ta", 2.143, 3.972, 1.822], ["Ta", 1.199, 6.633, 2.324], ["Ta", 0.245, 9.282, 2.849], ["Ta", 2.154, 11.913, 3.382], ["Ta", 1.187, 2.185, 3.88], ["Ta", 0.234, 4.855, 4.345], ["Ta", 2.158, 7.527, 4.871], ["Ta", 1.206, 10.174, 5.436], ["Ta", 0.236, 0.407, 5.976], ["Ta", 2.149, 3.053, 6.385], ["Ta", 1.208, 5.739, 6.844], ["Ta", 0.225, 8.424, 7.435], ["Ta", 2.151, 11.063, 8.06], ["Ta", 1.224, 1.282, 8.548], ["Ta", 0.275, 3.946, 8.828], ["Ta", 2.177, 6.643, 9.362], ["Ta", 1.036, 9.218, 9.976], ["Ta", 0.261, 11.982, 10.796], ["Ta", 2.269, 2.289, 10.989], ["Ta", 1.391, 4.958, 11.249], ["Ta", 0.044, 7.224, 12.273], ["Ta", 1.797, 9.908, 12.364], ["Ta", 0.366, 3.725, 13.301], ["Ta", 1.475, 1.041, 13.391], ["Ta", 2.822, 11.141, 14.415], ["Ta", 0.838, 8.472, 14.676], ["Ta", 1.692, 5.8, 14.869], ["Ta", 2.467, 3.036, 15.688], ["Ta", 0.746, 0.46, 16.303], ["Ta", 1.706, 10.129, 16.836], ["Ta", 2.655, 7.465, 17.117], ["Ta", 0.72, 4.88, 17.605], ["Ta", 1.656, 2.242, 18.23], ["Ta", 2.639, 11.922, 18.821], ["Ta", 0.718, 9.236, 19.28], ["Ta", 1.667, 6.59, 19.688], ["Ta", 2.637, 3.991, 20.228], ["Ta", 0.727, 1.344, 20.794], ["Ta", 1.665, 11.038, 21.32], ["Ta", 2.618, 8.368, 21.785], ["Ta", 0.723, 5.73, 22.282], ["Ta", 1.676, 3.1, 22.816], ["Ta", 2.63, 0.45, 23.34], ["Ta", 0.712, 10.155, 23.843], ["Ta", 1.665, 7.501, 24.335], ["Ta", 2.632, 4.859, 24.846], ["Ta", 0.715, 2.21, 25.377]], "upper_crystal": {"fills_the_heights_above_A": 25.623, "vectors_A": [[-2.8621, 0.0, 0.0], [0.0, -12.3655, 0.0], [0.954, -2.6498, 0.5099]], "atoms_A": [["Ta", 0.716, 9.274, 19.249]]}}, "run_times": ["r²SCAN relaxation between two leads, in our DFT code (78 atoms): 17 s on one H100.", "r²SCAN transmission in our DFT code (108 atoms): 78 s on one H100.", "PBEsol transmission in our DFT code (108 atoms): 80 s on one H100.", "LAK transmission in our DFT code (108 atoms): 91 s on one H100.", "PBEsol+SOC transmission in our DFT code (108 atoms): 411 s on one H100."]}